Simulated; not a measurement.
{"formula": "Ag2HfSn", "space_group": "P4/mmm", "property": "plasma frequency and Fermi velocity", "method": {"name": "r²SCAN", "program": "The DFT code and BoltzTraP2 26.3.1", "known_error": "In our tests on 28 metals, its plasma frequencies missed the measured ones by 13% in the median and were mostly too high, most of all in the magnets Fe and FeSn, at 1.7 and 2.6 times the measured."}, "notes": ["BoltzTraP2 interpolated the bands from 1518 irreducible k-points. The sums over the Fermi surface are at 300 K, without spin–orbit coupling. The plasma frequency is Drude's, unscreened. All electrons are taken to have one mean free path λ, which isn't calculated. Correlations that make electrons heavier are left out."], "values": {"plasma_frequency_eV": 4.29, "rms_fermi_velocity_1e5_m_per_s": 6.1, "resistivity_times_mean_free_path_1e-16_ohm_m2": 17.4, "lowest_plasma_frequency_eV": 3.12, "highest_plasma_frequency_eV": 4.77, "resistivity_times_mean_free_path_along_best_axis_1e-16_ohm_m2": 14.4, "resistivity_times_mean_free_path_along_worst_axis_1e-16_ohm_m2": 29.5}, "structure": {"cell": {"a": 4.126, "c": 4.624}, "sites": [["Ag", "2e", 0, 0.5, 0.5], ["Hf", "1a", 0, 0, 0], ["Sn", "1c", 0.5, 0.5, 0]], "relaxed_in": "r²SCAN", "starting_structure": "a calculated one from the Alexandria database"}, "ground_state": {"method": "r²SCAN", "program": "dft", "energy_above_hull_meV_per_atom": 106, "magnetic_order": "none"}, "notes_on_the_results": {"notes": ["The plasma frequency is 4.77 eV in the ab plane and 3.12 along c, with a root mean square of 4.29. On their own k-mesh, these sums have 0.37 states per eV and atom at the Fermi level.", "The resistivity times λ is 14.4 × 10⁻¹⁶ Ω m² in the ab plane and 29.5 along c, with a harmonic mean of 17.4."]}, "run_times": {"this_property": ["r²SCAN single point with band energies, 6 runs (4 atoms, 588 k-points): from 10 s (bands at 588 k-points) to 28 s (bands at 320 k-points) on 4 vCPUs, summing to 1.9 min.", "r²SCAN single point with band energies (4 atoms, 588 k-points, bands at 1,518 k-points): 9 s on 16 vCPUs (AMD EPYC).", "BoltzTraP2, band interpolation and Boltzmann transport, 4 runs (4 atoms, 5 bands): from 8 s (100 irreducible k-points) to 20 s (1,518 irreducible k-points) on 4 vCPUs (Intel Xeon), summing to 47 s.", "Together these used 13 vCPU-minutes."]}}